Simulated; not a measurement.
{"formula": "C30H34O2", "space_group": "P-1", "property": "Bader charges", "method": {"name": "r²SCAN+rVV10, with Bader's analysis of the density", "program": "our DFT code", "known_error": "In our tests on over 100 crystals, our DFT code's and VASP's mean charges of an element differed by 0.01 e in the median, and by about 0.3 e at most, in perchlorates, where our DFT code's match a calculation with all the electrons."}, "notes": ["Sites are numbered by element in the order of the structure's list, and are given only where an element's atoms differ by 0.05 e or more.", "A Bader charge is not an oxidation state: in a salt it's usually smaller, and in an alloy it also counts how the atoms share the space.", "Our own script averages the atoms' charges, and gives any maximum of the density on a bond between two like atoms of a non-metal or metalloid to those atoms.", "The remaining notes are on the crystal's structure and ground state.", "In a crystal of molecules, the gap in r²SCAN+rVV10 was typically 35 to 45% narrower than by G₀W₀ in our tests."], "values": {"mean_charges_e": {"C": 0.05, "H": 0.03, "O": -1.17}, "charges_of_unlike_sites_e": {"C1": -0.02, "C2": -0.01, "C3": -0.02, "C4": -0.01, "C5": -0.05, "C6": -0.02, "C7": -0.05, "C8": -0.02, "C9": 1.0, "C10": -0.05, "C11": -0.01, "C12": -0.01, "C13": 0.0, "C14": -0.01, "C15": -0.02}, "mean_basin_volumes_Å3": {"C": 9.6, "H": 6.7, "O": 17.4}}, "structure": {"cell": {"a": 8.34, "b": 8.383, "c": 8.751, "alpha": 69.19, "beta": 85.93, "gamma": 76.72}, "sites": [["C", "2i", 0.0018, 0.2034, 0.0767], ["C", "2i", 0.0425, 0.8632, 0.4368], ["C", "2i", 0.083, 0.7189, 0.3675], ["C", "2i", 0.0979, 0.1249, 0.4662], ["C", "2i", 0.1382, 0.9889, 0.403], ["C", "2i", 0.1752, 0.23, 0.0476], ["C", "2i", 0.2028, 0.3666, 0.9082], ["C", "2i", 0.2038, 0.2565, 0.4329], ["C", "2i", 0.2914, 0.9744, 0.3027], ["C", "2i", 0.3106, 0.1204, 0.1497], ["C", "2i", 0.3591, 0.3999, 0.8657], ["C", "2i", 0.387, 0.5417, 0.7116], ["C", "2i", 0.3799, 0.9519, 0.7878], ["C", "2i", 0.4704, 0.1527, 0.1084], ["C", "2i", 0.4903, 0.2921, 0.9688], ["H", "2i", 0.0042, 0.9321, 0.8993], ["H", "2i", 0.0172, 0.271, 0.712], ["H", "2i", 0.0538, 0.7635, 0.8187], ["H", "2i", 0.0751, 0.7134, 0.0303], ["H", "2i", 0.097, 0.5916, 0.4653], ["H", "2i", 0.0983, 0.4497, 0.8298], ["H", "2i", 0.1968, 0.7186, 0.2988], ["H", "2i", 0.1552, 0.3758, 0.3299], ["H", "2i", 0.2107, 0.2947, 0.5386], ["H", "2i", 0.2793, 0.6494, 0.6733], ["H", "2i", 0.2792, 0.8842, 0.827], ["H", "2i", 0.3298, 0.2062, 0.4033], ["H", "2i", 0.342, 0.0819, 0.7964], ["H", "2i", 0.3872, 0.6823, 0.0603], ["H", "2i", 0.4023, 0.9713, 0.6587], ["H", "2i", 0.4155, 0.4895, 0.6122], ["H", "2i", 0.4914, 0.5946, 0.724], ["O", "2i", 0.4012, 0.8429, 0.3542]], "relaxed_in": "r²SCAN+rVV10", "starting_structure": "a measured one from the Crystallography Open Database"}, "ground_state": {"method": "r²SCAN+rVV10", "program": "our DFT code", "energy_above_hull_meV_per_atom": 123, "magnetic_order": "none"}, "notes_on_the_results": {"notes": ["The remaining notes are on the crystal's structure and ground state.", "Its volume ends 8% smaller than in the measured structure from which it began. The calculation leaves out thermal and zero-point expansion."]}, "run_times": {"this_property": ["Our DFT code, r²SCAN+rVV10 single point with Bader charges (66 atoms, 80 k-points): 37 s on 16 vCPUs (AMD EPYC)."]}}